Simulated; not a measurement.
{"material": "amorphous SiO₂/largely crystalline HfO₂ with an oxide layer of 50% Nb and 50% Ta", "family": "dipole layers between amorphous silica and largely crystalline hafnia", "design": {"dopant": "Nb", "codopant": "Ta", "share": 50}, "added_cations_1e14_per_cm2": {"Nb": 3.63, "Ta": 3.63}, "method": "Learned potentials made this structure. NEP89 quenched the two films, and PET-MAD relaxed them, and then, with every mass set to 25 u, melted the middle of the stack at 5000 K, held it at 3200 K for 4.5 ps, cooled it to 1400 K in 9 ps and then to 100 K, and relaxed it. r²SCAN at 500 eV (PAW, Γ point, dipole correction) then relaxed it for up to 12 steps, towards 0.12 eV/Å. Atoms tagged 0 stayed where the potentials put them, and those tagged 2 moved as one body. The undoped stacks' and crystalline oxides' values were calculated beforehand in the DFT code, with the same PAW files. A threshold shift is the vacuum step of a blank, which is the same stack with a layer of HfO₂, less this stack's.", "check_against_measurements": "This method missed its check: for six elements, differences between mean shifts were 0.32 V off, where 0.25 was allowed and predicting no change gives 0.44. That supports a large change's direction, and not its size. The other quantities are unchecked. No measured shift was compared for Nb.", "limits": "There is no silicon channel, gate metal or fixed charge, and the layer was put at the interface by hand. The potentials have no explicit long-range electrostatics. PET-MAD's energies favour large dipoles more than r²SCAN's do, so it probably exaggerates differences between layers. The slab's free faces can set its gap. The melt's height is fixed by an assumed volume for each oxide, which the added thickness mostly repeats.", "note": "This is one small glass. Its step scatters from glass to glass by 0.6 to 1.2 V, depending on the layer, so only the mean of many is a prediction. A state's shares are as the DFT code divides it among the atoms, and another division would give other shares.", "zero_of_the_shifts": "The blank only adds HfO₂ to HfO₂, which should shift nothing, yet its vacuum step lies 0.26 ± 0.05 V from that of the stack with no layer, for an unknown cause. So the zero of these shifts is unsure by about that much, and those from the blank were mostly more negative than the measured ones. This layer's mean shift is negative from the blank and positive from the stack with no layer, so the calculation doesn't show which way it moves a threshold.", "threshold_shift_of_all_cells_V": {"mean": -0.201, "standard_error": 0.067, "cells": 128, "mean_from_the_stack_with_no_layer": 0.063}, "r2SCAN": {"vacuum_step_hafnia_less_silica_eV": -0.053, "slab_gap_eV": 3.088, "highest_filled_state_shares": {"O": 0.96, "Si": 0.0, "Hf": 0.04, "Nb": 0.0, "Ta": 0.0}, "lowest_empty_state_shares": {"O": 0.31, "Si": 0.02, "Hf": 0.01, "Nb": 0.65, "Ta": 0.02}, "threshold_shift_V": -1.535, "largest_force_left_eV_per_angstrom": 0.101, "dopants": {"Nb": {"effective_coordination_number": 4.85, "oxygen_bond_angstrom": 1.924, "share_of_its_oxygens_on_Si": 0.16, "share_of_its_oxygens_on_Hf": 0.53}, "Ta": {"effective_coordination_number": 4.57, "oxygen_bond_angstrom": 1.921, "share_of_its_oxygens_on_Si": 0.06, "share_of_its_oxygens_on_Hf": 0.59}}, "Si_O_Si_bridges": 46, "oxygens_on_one_Si": 4, "O_O_bonds": 0}, "structure_from_the_learned_potentials": {"cell_angstrom": [10.5, 10.5, 30.0], "elements": "O Si O O Si O O O O O O O Si Si O O Si Si O O Si O O O O O O Si Si O Si Si O Si Si Si O Si O O O Si Si O O O O O Si Si O O Si Si O O O O O O Si O O O O Si O O O O Si O O O O Hf O O Hf O O O O O O O Hf O O O O O O Hf O O O O Hf O O O Hf Hf O O Hf Hf O O O O O O O O Hf O Hf O Hf Hf O Hf O Hf O Hf O Hf Hf O Hf O O Hf O Hf Hf O O Hf O Hf Nb O O O O O O O O O O O Nb Ta O O O Ta O O O O Nb Ta Nb O O Ta", "tags": "1110101000100111000001001001111110110001010111110001001000010100101100101222221122111122212121221122121111222111111212221222212121112121222112111111111111111111111111111111", "positions_angstrom": [[4.0, 4.208, 12.332], [1.753, 6.946, 11.445], [10.134, 1.711, 11.305], [10.174, 3.996, 5.304], [6.803, 1.41, 11.835], [6.128, 1.006, 5.782], [5.007, 1.879, 9.534], [4.032, 7.667, 8.406], [0.287, 7.834, 7.62], [8.171, 8.088, 7.97], [2.017, 6.873, 15.775], [9.475, 1.37, 5.696], [5.433, 10.312, 6.677], [4.238, 3.332, 9.265], [9.635, 8.604, 9.954], [9.858, 9.663, 12.218], [9.619, 8.668, 8.37], [2.504, 10.096, 6.938], [2.319, 4.42, 5.683], [2.261, 8.677, 6.136], [0.765, 8.012, 6.076], [6.852, 7.021, 10.009], [1.303, 0.606, 6.565], [10.314, 9.224, 5.465], [8.216, 7.595, 12.112], [5.412, 8.695, 6.359], [7.575, 3.194, 5.606], [2.657, 4.105, 11.399], [4.765, 9.496, 11.982], [5.229, 4.41, 10.048], [6.751, 7.092, 11.615], [9.625, 0.733, 12.497], [10.19, 4.029, 9.908], [4.936, 7.294, 7.102], [5.501, 4.29, 11.656], [10.381, 3.316, 11.345], [6.409, 2.52, 7.909], [6.594, 1.3, 8.97], [6.242, 6.45, 7.549], [2.914, 3.102, 10.174], [8.523, 5.543, 8.528], [9.576, 8.237, 11.515], [10.264, 0.127, 6.349], [7.457, 1.185, 10.294], [1.321, 3.525, 12.075], [2.202, 9.782, 15.558], [5.697, 8.172, 12.165], [5.634, 0.36, 12.16], [9.132, 2.937, 6.013], [0.816, 5.0, 5.937], [6.099, 10.469, 8.159], [2.193, 8.061, 10.381], [6.217, 2.586, 6.283], [9.75, 4.507, 8.402], [2.256, 5.56, 10.824], [9.269, 3.171, 7.617], [0.504, 5.069, 7.535], [4.152, 6.164, 6.225], [0.719, 6.55, 5.372], [4.334, 9.464, 10.418], [3.755, 4.588, 6.456], [2.347, 7.055, 12.938], [2.544, 9.824, 8.53], [3.454, 4.271, 8.019], [0.164, 7.065, 11.7], [7.463, 6.754, 8.542], [6.343, 2.949, 12.03], [9.394, 3.97, 12.482], [3.888, 0.28, 6.536], [4.923, 3.544, 5.957], [3.311, 8.721, 9.423], [9.679, 10.195, 7.812], [1.496, 4.064, 20.29], [2.75, 2.549, 22.676], [0.024, 2.541, 22.87], [4.154, 7.791, 23.166], [2.782, 0.792, 24.627], [8.034, 0.793, 24.627], [8.057, 2.713, 20.548], [3.857, 7.8, 21.022], [0.018, 6.038, 22.875], [8.028, 4.292, 24.641], [9.24, 4.404, 20.937], [9.937, 7.685, 17.276], [3.889, 4.208, 21.051], [9.648, 2.531, 19.124], [9.401, 4.288, 23.166], [2.778, 4.29, 24.636], [0.344, 0.786, 24.685], [9.14, 9.568, 19.171], [2.742, 6.035, 22.678], [9.335, 4.343, 17.205], [7.992, 6.035, 22.68], [7.752, 6.131, 20.595], [8.001, 2.551, 22.68], [0.025, 9.536, 22.867], [3.849, 0.674, 21.041], [9.494, 5.977, 14.67], [1.492, 2.54, 24.258], [8.031, 7.789, 24.631], [6.546, 4.642, 16.36], [5.59, 7.795, 24.696], [5.569, 6.449, 15.956], [10.498, 0.704, 19.337], [1.269, 0.753, 20.892], [3.897, 5.943, 19.185], [4.154, 4.292, 23.165], [6.743, 2.544, 24.263], [5.271, 9.54, 22.874], [4.408, 7.534, 14.681], [6.733, 1.139, 20.199], [1.068, 4.043, 14.781], [9.176, 7.807, 21.019], [1.26, 7.81, 20.869], [7.008, 1.553, 17.108], [0.34, 7.789, 24.69], [5.301, 4.41, 19.559], [5.594, 0.792, 24.688], [9.406, 7.787, 23.163], [5.587, 4.292, 24.694], [7.638, 9.746, 20.497], [4.16, 0.794, 23.162], [2.779, 7.788, 24.633], [6.738, 6.041, 24.266], [5.275, 2.544, 22.873], [2.792, 2.321, 20.452], [5.268, 6.043, 22.879], [2.494, 9.504, 20.635], [2.749, 9.539, 22.677], [2.464, 5.943, 20.545], [5.104, 7.808, 19.284], [4.002, 4.948, 15.911], [1.491, 9.536, 24.258], [2.042, 1.46, 18.693], [8.001, 9.539, 22.678], [10.446, 4.524, 18.97], [0.337, 4.287, 24.692], [9.411, 0.788, 23.16], [6.741, 9.54, 24.26], [1.106, 9.402, 18.931], [5.001, 7.578, 17.314], [1.487, 6.036, 24.262], [6.658, 7.954, 20.712], [2.539, 10.387, 17.556], [2.193, 5.052, 16.039], [8.923, 9.66, 15.567], [0.42, 0.511, 16.99], [9.099, 0.842, 21.019], [8.067, 1.061, 12.773], [6.38, 6.087, 19.09], [8.563, 3.038, 15.103], [3.535, 9.45, 13.038], [4.569, 2.512, 19.109], [3.541, 9.237, 18.906], [1.077, 6.315, 19.03], [7.109, 3.432, 18.775], [9.76, 4.211, 14.329], [5.749, 1.027, 18.39], [6.186, 9.686, 18.878], [4.361, 0.599, 17.214], [6.648, 4.34, 21.029], [0.174, 10.273, 15.297], [0.33, 8.456, 14.59], [9.162, 6.203, 19.15], [6.322, 5.606, 12.163], [10.471, 1.03, 13.876], [2.761, 8.2, 14.385], [7.752, 3.418, 16.918], [10.355, 7.803, 19.442], [7.375, 7.3, 15.629], [1.543, 4.313, 17.554], [9.197, 7.713, 15.642]]}, "structure_after_r2SCAN": {"cell_angstrom": [10.5, 10.5, 30.0], "elements": "O Si O O Si O O O O O O O Si Si O O Si Si O O Si O O O O O O Si Si O Si Si O Si Si Si O Si O O O Si Si O O O O O Si Si O O Si Si O O O O O O Si O O O O Si O O O O Si O O O O Hf O O Hf O O O O O O O Hf O O O O O O Hf O O O O Hf O O O Hf Hf O O Hf Hf O O O O O O O O Hf O Hf O Hf Hf O Hf O Hf O Hf O Hf Hf O Hf O O Hf O Hf Hf O O Hf O Hf Nb O O O O O O O O O O O Nb Ta O O O Ta O O O O Nb Ta Nb O O Ta", "tags": "1110101000100111000001001001111110110001010111110001001000010100101100101222221122111122212121221122121111222111111212221222212121112121222112111111111111111111111111111111", "positions_angstrom": [[4.08, 4.208, 12.372], [1.929, 7.038, 11.563], [10.251, 1.76, 11.281], [10.174, 3.996, 5.304], [6.952, 1.48, 11.827], [6.128, 1.006, 5.782], [4.992, 1.896, 9.529], [4.032, 7.667, 8.406], [0.287, 7.834, 7.62], [8.171, 8.088, 7.97], [2.458, 6.97, 15.788], [9.475, 1.37, 5.696], [5.433, 10.312, 6.677], [4.225, 3.354, 9.295], [9.717, 8.56, 9.95], [9.904, 9.717, 12.204], [9.619, 8.668, 8.37], [2.504, 10.096, 6.938], [2.319, 4.42, 5.683], [2.261, 8.677, 6.136], [0.765, 8.012, 6.076], [6.869, 7.026, 10.0], [1.303, 0.606, 6.565], [10.314, 9.224, 5.465], [8.338, 7.556, 12.063], [5.412, 8.695, 6.359], [7.575, 3.194, 5.606], [2.714, 4.163, 11.478], [4.917, 9.566, 11.92], [5.236, 4.427, 10.059], [6.846, 7.114, 11.604], [9.778, 0.794, 12.511], [10.234, 4.061, 9.896], [4.936, 7.294, 7.102], [5.564, 4.323, 11.661], [10.397, 3.375, 11.346], [6.409, 2.52, 7.909], [6.594, 1.3, 8.97], [6.242, 6.45, 7.549], [2.909, 3.162, 10.236], [8.523, 5.543, 8.528], [9.691, 8.265, 11.53], [10.264, 0.127, 6.349], [7.521, 1.244, 10.253], [1.327, 3.642, 12.172], [2.695, 9.948, 15.594], [5.844, 8.247, 12.122], [5.8, 0.413, 12.11], [9.132, 2.937, 6.013], [0.816, 5.0, 5.937], [6.099, 10.469, 8.159], [2.307, 8.118, 10.442], [6.217, 2.586, 6.283], [9.75, 4.507, 8.402], [2.33, 5.62, 10.916], [9.269, 3.171, 7.617], [0.504, 5.069, 7.535], [4.152, 6.164, 6.225], [0.719, 6.55, 5.372], [4.455, 9.508, 10.36], [3.755, 4.588, 6.456], [2.663, 7.123, 12.983], [2.544, 9.824, 8.53], [3.454, 4.271, 8.019], [0.343, 7.186, 11.838], [7.463, 6.754, 8.542], [6.453, 3.006, 11.999], [9.47, 4.04, 12.495], [3.888, 0.28, 6.536], [4.923, 3.544, 5.957], [3.371, 8.761, 9.43], [9.679, 10.195, 7.812], [2.119, 4.364, 20.312], [3.372, 2.871, 22.678], [0.646, 2.863, 22.872], [4.776, 8.112, 23.168], [3.404, 1.114, 24.629], [8.656, 1.114, 24.629], [8.658, 3.008, 20.553], [4.479, 8.118, 21.009], [0.64, 6.359, 22.877], [8.65, 4.613, 24.643], [9.854, 4.697, 20.93], [10.565, 7.896, 17.284], [4.506, 4.541, 21.049], [10.224, 2.83, 19.088], [10.023, 4.61, 23.168], [3.4, 4.611, 24.638], [0.965, 1.108, 24.687], [9.767, 9.865, 19.158], [3.363, 6.357, 22.68], [9.844, 4.776, 17.341], [8.613, 6.357, 22.682], [8.358, 6.448, 20.614], [8.623, 2.873, 22.682], [0.646, 9.857, 22.869], [4.468, 0.98, 21.026], [10.226, 6.044, 14.644], [2.114, 2.862, 24.26], [8.653, 8.11, 24.633], [7.195, 4.854, 16.234], [6.211, 8.117, 24.698], [6.158, 6.678, 15.899], [11.105, 1.014, 19.324], [1.887, 1.072, 20.872], [4.519, 6.264, 19.169], [4.776, 4.614, 23.167], [7.365, 2.865, 24.265], [5.892, 9.862, 22.876], [4.803, 7.712, 14.726], [7.348, 1.441, 20.216], [1.794, 4.164, 14.729], [9.785, 8.175, 21.031], [1.871, 8.145, 20.873], [7.659, 1.812, 17.088], [0.961, 8.111, 24.692], [5.909, 4.717, 19.564], [6.216, 1.114, 24.69], [10.028, 8.108, 23.165], [6.209, 4.613, 24.696], [8.271, 10.044, 20.499], [4.782, 1.115, 23.164], [3.401, 8.11, 24.635], [7.36, 6.362, 24.268], [5.897, 2.866, 22.875], [3.401, 2.63, 20.443], [5.889, 6.365, 22.881], [3.141, 9.829, 20.628], [3.37, 9.861, 22.679], [3.107, 6.258, 20.546], [5.743, 8.12, 19.26], [4.614, 5.185, 16.031], [2.112, 9.858, 24.26], [2.65, 1.745, 18.666], [8.622, 9.861, 22.68], [11.042, 4.843, 19.036], [0.958, 4.609, 24.694], [10.033, 1.11, 23.162], [7.363, 9.862, 24.262], [1.732, 9.721, 18.913], [5.758, 7.834, 17.277], [2.109, 6.357, 24.264], [7.27, 8.264, 20.7], [3.154, 10.682, 17.538], [2.788, 5.169, 16.068], [9.493, 9.756, 15.61], [0.96, 0.811, 16.935], [9.721, 1.151, 21.01], [8.221, 1.167, 12.772], [7.015, 6.374, 19.103], [9.454, 3.259, 15.235], [3.718, 9.558, 12.992], [5.161, 2.822, 19.117], [4.162, 9.514, 18.867], [1.71, 6.604, 19.053], [7.65, 3.672, 18.759], [10.48, 4.312, 14.168], [6.389, 1.364, 18.388], [6.801, 10.014, 18.886], [4.977, 0.909, 17.231], [7.272, 4.632, 21.02], [0.67, 10.475, 15.303], [0.885, 8.637, 14.545], [9.797, 6.546, 19.223], [6.365, 5.653, 12.158], [10.743, 1.109, 13.798], [3.121, 8.318, 14.427], [8.4, 3.714, 16.943], [10.991, 8.123, 19.471], [8.026, 7.411, 15.532], [2.087, 4.498, 17.581], [9.847, 7.801, 15.647]]}, "run_times": ["melt and quench of 2 cells with the learned potential PET-MAD, 64 runs (172 atoms): 2,566 to 5,999 s each on 4 vCPUs (AMD EPYC, Intel Xeon).", "r²SCAN relaxation, 128 runs (172 atoms): 135 to 1,030 s each on 16 vCPUs (AMD EPYC, Intel Xeon).", "HSE06 single point, 4 runs (172 atoms): 442 to 1,088 s each on 16 vCPUs (AMD EPYC, Intel Xeon)."]}